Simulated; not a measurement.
{"formula": "Tl5AsS4Cl2", "space_group": "Amm2", "property": "relaxed structure and formation energy", "method": {"name": "r²SCAN+rVV10", "program": "our DFT code"}, "notes": ["DFT took every step of the relaxation. No distortion of lower symmetry was looked for, except any that an order of spins or orbitals brings, so the crystal may be unstable against one.", "The values with spin–orbit coupling rest on a further run, with no atom moved. All the others leave it out. In our tests on six compounds, our DFT code and VASP differed by 0.01 eV per atom on average in the coupling's effect on the formation energy.", "The hull is built from a list of measured and predicted phases of these elements, in the same method. Most of those were relaxed by a learned potential and then loosely by DFT, which in a few left the potential's cell as it was.", "Without spin–orbit coupling, which lowers free atoms of Tl, Pb, Bi and Po, the cohesive energy is too high.", "A label such as Tl1 counts that element's sites, in the structure's order.", "Our list of phases has no other structure of this formula, so none was compared.", "Without spin–orbit coupling, the gap in r²SCAN+rVV10 of a halide of Tl or Pb is typically about 10% too narrow."], "caution": "Some of these results are doubtful; see the notes after them.", "structure": {"cell": {"a": 9.625, "b": 9.601, "c": 7.545}, "sites": [["Tl", "2a", 0, 0, 0], ["Tl", "8f", 0.256, 0.184, 0.4121], ["As", "2b", 0.5, 0, 0.8588], ["S", "4c", 0.3125, 0, 0.0223], ["S", "4e", 0.5, 0.1874, 0.6984], ["Cl", "4d", 0, 0.197, 0.6921]], "relaxed_in": "r²SCAN+rVV10", "before_relaxation": {"source": "a calculated one from the Alexandria database", "space_group": "Amm2", "cell": {"a": 9.75, "b": 9.858, "c": 8.014}, "sites": [["Tl", "2a", 0, 0, 0], ["Tl", "8f", 0.2604, 0.1909, 0.48], ["As", "2b", 0.5, 0, 0.923], ["S", "4c", 0.3142, 0, 0.0799], ["S", "4e", 0.5, 0.1841, 0.7692], ["Cl", "4d", 0, 0.2312, 0.7402]]}}, "values": {"formation_energy_eV_per_atom": -0.613, "energy_above_hull_meV_per_atom": 42, "cohesive_energy_eV_per_atom": 3.09, "band_gap_eV": 1.48, "gap_is_direct": false, "least_direct_gap_eV": 1.59, "density_g_per_cm3": 6.17, "volume_Å3_per_atom": 29.05, "magnetic_order": "none", "formation_energy_with_spin_orbit_eV_per_atom": -0.547, "band_gap_with_spin_orbit_eV": 1.4, "least_direct_gap_with_spin_orbit_eV": 1.51, "dimensions_of_bonding": 3, "is_polar": true, "nearest_neighbours_Å": {"As–S": 2.17, "Tl–Cl": 3.0, "Tl–S": 3.01}, "neighbours": {"Tl1": "4 Cl (2 at 3.00 and 2 at 3.25 Å) and 2 S at 3.01 Å", "Tl2": "4 S (1 at 3.10, 2 at 3.19 and 1 at 3.47 Å), 2 Cl at 3.18 and 3.25 Å and 1 Tl at 3.53 Å", "As": "4 S (2 at 2.17 and 2 at 2.19 Å) [AsS₄ tetrahedron]", "S1": "1 As at 2.19 Å and 5 Tl (1 at 3.01, 2 at 3.19 and 2 at 3.47 Å)", "S2": "1 As at 2.17 Å and 4 Tl (2 at 3.10 and 2 at 3.19 Å)", "Cl": "6 Tl (1 at 3.00, 2 at 3.18 and 3 at 3.25 Å)"}, "shortest_distances_of_other_pairs_Å": {"Tl–As": 3.86}, "lowest_mixture_of_other_formulas": [{"formula": "Tl3AsS4", "space_group": "Pnma", "share_of_atoms": 0.667, "formation_energy_eV_per_atom": -0.375, "structure_is_from": "the Materials Project"}, {"formula": "TlCl", "space_group": "Pm-3m", "share_of_atoms": 0.333, "formation_energy_eV_per_atom": -1.214, "structure_is_from": "the Materials Project"}], "energy_above_that_mixture_meV_per_atom": 42}, "notes_on_the_results": {"notes": ["The crystal's relaxation moved far from the starting structure.", "Through its 2 S and 4 Cl, Tl1 shares faces with 4 Tl, edges with 4 Tl, and corners with 8 Tl (Tl–Cl–Tl 119 to 156°) and 2 As. Through its 4 S and 2 Cl, Tl2 shares faces with 3 Tl, edges with 3 Tl and 1 As, and corners with 9 Tl (Tl–S/Cl–Tl 61 to 160°) and 2 As. Through its 4 S, As shares edges with 4 Tl, and corners with 10 Tl.", "The formation energy is relative to hcp Tl, grey As, orthorhombic S₈ and Cl₂ molecules.", "No moments survive from a start with parallel spins.", "The band gap is indirect, from the zone-boundary point k = (0, 1, 0) to a point near k = (0.5, 0, 0.58). The least direct gap lies at the zone-boundary point k = (0, 1, 0). Here k is in the reciprocal axes of the conventional cell."], "on_the_method": {"known_error": "On compounds with a large volume per atom in our tests, it missed measured formation enthalpies by 0.06 eV per atom and volumes by 1.7% on average. Its competing phases and elements may have used any of our builds. Put on one zero, their energies agreed within 0.13 meV per atom in nine of ten, but about one magnetic run in fifty ended in another state."}}, "run_times": {"relaxation_and_ground_state": ["The learned potential PET-MAD, first guess at the structure, which DFT may not use (12 atoms): 13 s on 4 vCPUs (AMD EPYC).", "Our DFT code, r²SCAN+rVV10 single point, 3 runs (12 atoms): from 14 s (18 k-points) to 31 s (32 k-points, spin-polarised) on 4 vCPUs (Intel Xeon), summing to 74 s.", "Our DFT code, r²SCAN+rVV10 relaxation, 4 runs (12 atoms): from 9 s (108 k-points, 2 steps) to 22 s (32 k-points, 9 steps) on 16 vCPUs (Intel Xeon), summing to 54 s.", "Our DFT code, r²SCAN+rVV10 relaxation (12 atoms, 18 k-points, 6 steps): 33 s on 4 vCPUs (Intel Xeon).", "Our DFT code, r²SCAN+rVV10 single point with band energies, 2 runs (12 atoms, 32 k-points): 7 s (bands at 54 k-points) and 7 s (bands at 35 k-points) on 16 vCPUs.", "Our DFT code, r²SCAN+rVV10 single point with band energies, 2 runs (12 atoms, 32 k-points): 18 s (bands at 7 k-points) and 26 s (bands at 17 k-points) on 4 vCPUs (Intel Xeon).", "Our DFT code, r²SCAN+rVV10+SOC single point with band energies (12 atoms, 18 k-points, bands at 11 k-points): 12 s on 16 vCPUs (Intel Xeon).", "Together these used 32 vCPU-minutes."]}}